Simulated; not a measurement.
{"formula": "BiCu2O2(PO4)", "space_group": "Pnma", "property": "magnetic ground state among collinear orders", "method": {"name": "r²SCAN+U (U = 3 eV on Cu)", "program": "dft", "known_error": "It can choose the wrong order, or give one to a crystal that really has none, and on three antiferromagnets of divalent Cu in our tests, r²SCAN with a U made the strongest coupling 1.3 to 1.9 times the measured one. Its competing phases and elements may have used one too. Put on one zero, their energies agreed within 0.13 meV per atom in nine of ten, but about one magnetic run in fifty ended in another state."}, "notes": ["The moments are spins alone, and a site's is that within a sphere whose radius is about 0.4 of its atom's shortest bond.", "A label such as Cu1 counts that element's sites, in the structure's order.", "The values with spin–orbit coupling rest on a further run, with no atom moved and the spins started along c. All the others leave it out.", "In our tests on ten oxides and oxychlorides of divalent Cu, the gap in r²SCAN with a U missed measured ones by 0.4 eV on average, and was from 1.0 too narrow to 0.4 too wide.", "Where Cu is beyond divalent, the gap and the moments can be false: r²SCAN with a U gave both to LaCuO₃, whose films are paramagnetic metals (Wang et al., arXiv:2504.07369, 2025)."], "caution": "Some of these results are doubtful; see the notes after them.", "structure": {"cell": {"a": 11.819, "b": 5.17, "c": 7.818}, "sites": [["Bi", "4c", 0.1089, 0.25, 0.0247], ["Cu", "4c", 0.4116, 0.25, 0.1851], ["Cu", "4c", 0.4307, 0.25, 0.8175], ["P", "4c", 0.1977, 0.25, 0.4622], ["O", "4c", 0.2333, 0.25, 0.2739], ["O", "4c", 0.3002, 0.25, 0.579], ["O", "8d", 0.0059, 0.5039, 0.8235], ["O", "8d", 0.1239, 0.0031, 0.4933]], "relaxed_in": "r²SCAN+U (U = 3 eV on Cu)", "starting_structure": "a measured one from the Crystallography Open Database"}, "values": {"magnetic_order": "antiferromagnetic", "kind_of_order_is_decided_in_this_method": true, "net_moment_μB_per_formula_unit": 0.0, "site_moments_μB": {"Cu1": [0.7, -0.7], "Cu2": [0.7, -0.7], "O3": [0.15, -0.15, 0.0]}, "with_spin_orbit": {"sizes_of_spin_moments_μB": {"Cu": 0.7, "O": {"from": 0.0, "to": 0.15}}}, "without_it_on_the_same_k_points": {"sizes_of_spin_moments_μB": {"Cu": 0.7, "O": {"from": 0.0, "to": 0.15}}}, "list_of_orders": [{"order": "the ground state's order (spins opposed in all of the Cu1–Cu2 pairs at 2.87 Å, half at 3.18 Å, half at 4.92 Å, all at 4.96 Å, half of the Cu1–Cu1 pairs at 5.95 Å and all at 5.99 Å)", "energy_meV_per_magnetic_atom": -18.3}, {"order": "spins opposed in all of the Cu1–Cu2 pairs at 2.87 Å, half at 3.18 Å, half at 4.92 Å, all at 4.96 Å, half of the Cu1–Cu1 pairs at 5.95 Å and none at 5.99 Å", "energy_meV_per_magnetic_atom": -18.2}, {"order": "spins opposed in none of the Cu1–Cu2 pairs at 2.87 Å, half at 3.18 Å, half at 4.92 Å, all at 4.96 Å, half of the Cu1–Cu1 pairs at 5.95 Å and none at 5.99 Å", "energy_meV_per_magnetic_atom": -16.5}, {"order": "parallel spins", "energy_meV_per_magnetic_atom": 0}]}, "ground_state": {"method": "r²SCAN+U", "program": "dft", "energy_above_hull_meV_per_atom": 12}, "notes_on_the_results": {"notes": ["By their coarse meshes of k-points, the list's energies can be several meV off.", "Spins are opposed in all of the Cu1–Cu2 pairs at 2.88 Å and in half at 3.19 Å.", "This is the lowest state found from 53 collinear starts. The list's distances and energies, per Cu, are from rougher runs with fewer k-points, on the structure relaxed from parallel spins. With the two compared states relaxed and with the full k-points, this state lies 19.0 meV per Cu below parallel spins. The list leaves out further states, from −16.5 up.", "In its magnetic order, a distortion shifts atoms by up to 0.01 Å, which is averaged out in the structure that is given.", "The electrons with a U may settle in several states, and this is the lowest that a search found in this cell."]}}